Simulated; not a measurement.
{"title": "SiH₂* → Si* + H₂(g), bridging the two atoms of one dimer (Ge and Ge) on Ge(001)-2×1", "sort": "elimination from an adsorbed fragment", "process": "epitaxy on Ge from the vapour, or its doping, pretreatment or contamination", "equation": "SiH₂* → Si* + H₂(g)", "surface": "Ge(001)-2×1: rows of dimers, eight to a cell. It is clean but for the reacting site. The site is the two atoms of one dimer (Ge and Ge), which the group bridges. In the equation, * marks a group on the surface.", "series": [{"series": "elimination from an adsorbed fragment, as the crystal changes (reaction: SiH₂* → Si* + H₂(g); face: (001)-2×1; cover of the other sites: none; site: the two atoms of one dimer, bridged)", "what_changes": "the crystal", "here": "Ge, bridging the two atoms of one dimer (Ge and Ge)"}, {"series": "elimination from an adsorbed fragment, as the reaction changes (crystal: Ge; face: (001)-2×1; cover of the other sites: none; bridging the two atoms of one dimer (Ge and Ge))", "what_changes": "the reaction", "here": "SiH₂* → Si* + H₂(g)"}, {"series": "elimination from an adsorbed fragment, as the cover of the other sites changes (reaction: SiH₂* → Si* + H₂(g); crystal: Ge; face: (001)-2×1; bridging the two atoms of one dimer (Ge and Ge))", "what_changes": "the cover of the other sites", "here": "none"}, {"series": "elimination from an adsorbed fragment, as the site changes (reaction: SiH₂* → Si* + H₂(g); crystal: Ge; face: (001)-2×1; cover of the other sites: none)", "what_changes": "the site", "here": "bridging the two atoms of one dimer (Ge and Ge)"}], "method": {"slab": "The slab has 7 atomic layers, and was built at the bulk's r²SCAN+rVV10 lattice constants. Its lowest two layers are held, as is the underside's ending of H. The top's reconstruction and cover were chosen, and weren't tested against others. For this record DFT relaxed all but the 64 held atoms of the slab's 147 (Ge₁₁₂SiH₃₄), in a periodic cell of 16.00 by 16.00 Å at 90° (2.56 nm²) that is 25 Å high.", "dft": "Plane-wave PAW DFT in our DFT code, with a cutoff of 510 eV (around which the plane waves fade out), the single k-point (0.25, 0.25), Gaussian smearing of 0.02 eV and a dipole correction. Each gas is one molecule in a box, at the same cutoff. Structures were converged on r²SCAN+rVV10's own forces, to 0.03 eV/Å unless a doubt says otherwise, by our optimiser, in which a learned potential only chooses the next point. Each energy is then a single point with a search for lower electronic states, magnetic ones included. The values in HSE06-D3(BJ), rev-vdW-DF2 and RPBE are such single points on r²SCAN+rVV10's structures, and not those methods' own minima or saddles. RPBE has no dispersion term, so can put a state that dispersion binds, as it does a large adsorbed molecule, far too high.", "search": "Paths were searched with the potential PET-MAD (PET-MAD-S 1.6, learned from r²SCAN without spin), with D3(BJ) added. From 2 choices of reacting atoms it relaxed 112 poses with the bonds half made, tried to climb from 16 of them to saddles, and drove the bonds from 10 other starts, and found 26 paths, repeats included. 5 of the lowest paths were then tried in DFT. The record gives one that runs downhill from the gas if there is one, and otherwise the lowest, preferring those without side reactions. Each saddle has a negative curvature in DFT, and was followed down on both sides. A lower path, or another reaction altogether, may exist.", "zero_point_terms": "They are harmonic, from the vibrations of 5 atoms at and around the reacting bonds, with all the others held. Each is for r²SCAN+rVV10's own states, and needn't suit a method whose value is between others.", "warnings": "The optimiser's points go through the program's interface for dynamics, which can warn of a trajectory's energy whenever the search jumps to an unrelated structure. A real change of electronic state at a given structure shows against its single point, and is then listed as a doubt."}, "known_errors": ["This sort of step hasn't been checked against measurements. Where 17 of our saddles' energies from the gas were set against experiments, mostly for small molecules on silicon and metals, r²SCAN+rVV10 was off by 0.38 eV on average (70% of their mean size), and too low in 16. On the same structures the error was 0.30 eV (55%) in rev-vdW-DF2, 0.28 eV (51%) in RPBE.", "In 94 random steps of this kind, a second search with two to four times the tries found a path more than 0.1 eV lower, or one with no barrier, in 6, where barriers averaged 1.0 eV. Six slower ones hadn't ended, and neither search can find a mechanism that wasn't among its routes.", "On our structures, mostly of non-metals, VASP's single points repeated 133 of r²SCAN+rVV10's barriers to 0.008 eV on average (1% of their mean size), and 159 reaction energies to 0.012 eV (1%). A finer k-mesh moved such values by under 0.01 eV on average (under 1%), and by 0.17 eV at most.", "Energies are electronic ones, extrapolated to no smearing, with no zero-point, thermal or entropy terms and no spin–orbit coupling. They hold for this slab and coverage, and the slab's size wasn't varied for this case."], "doubts": ["Some of these results are doubtful; see the notes after them."], "reacting_bonds": {"site_and_mechanism": "the group's H leaves with one of its own H atoms", "bonds_to_form": ["H147–H146"], "bonds_to_break": ["Si145–H147", "Si145–H146"]}, "outcome": "One saddle was found on the path.", "values": [{"quantity": "barrier, for a part of the step", "definition": "The energy of the saddle less that of the surface before the step. The path itself starts 0.77 eV above the latter, and no barrier between those two was calculated.", "eV": {"r²SCAN+rVV10": 1.73, "HSE06-D3(BJ)": 1.69, "rev-vdW-DF2": 1.57, "RPBE": 1.61}, "agreement": "The slab's 3 methods with dispersion span 0.16 eV, or 9% of r²SCAN+rVV10's value.", "zero_point_term_to_add_eV": {"r²SCAN+rVV10": -0.08}}, {"quantity": "reverse barrier, for a part of the step", "definition": "The energy of the saddle less that of the path's end.", "eV": {"r²SCAN+rVV10": 0.37, "HSE06-D3(BJ)": 0.41, "rev-vdW-DF2": 0.6, "RPBE": 0.62}, "agreement": "The slab's 3 methods with dispersion span 0.23 eV, or 62% of r²SCAN+rVV10's value.", "zero_point_term_to_add_eV": {"r²SCAN+rVV10": 0.03}}, {"quantity": "reaction energy", "definition": "The energy of the products apart less that of the surface before the step. It's negative where the step releases energy. The surface after was relaxed from this path's end, and may not be in its lowest form.", "eV": {"r²SCAN+rVV10": 1.41, "HSE06-D3(BJ)": 1.36, "rev-vdW-DF2": 1.02, "RPBE": 0.96}, "agreement": "The slab's 3 methods with dispersion agree on the sign, and span 0.39 eV, or 28% of r²SCAN+rVV10's value. RPBE, without dispersion, has the same sign as r²SCAN+rVV10.", "zero_point_term_to_add_eV": {"r²SCAN+rVV10": -0.15}}, {"quantity": "reaction energy before anything leaves", "definition": "The energy of the path's end less that of the surface before the step.", "eV": {"r²SCAN+rVV10": 1.36, "HSE06-D3(BJ)": 1.28, "rev-vdW-DF2": 0.97, "RPBE": 0.99}, "agreement": "The slab's 3 methods with dispersion agree on the sign, and span 0.39 eV, or 29% of r²SCAN+rVV10's value. RPBE, without dispersion, has the same sign as r²SCAN+rVV10.", "zero_point_term_to_add_eV": {"r²SCAN+rVV10": -0.11}}, {"quantity": "desorption energy of what leaves", "definition": "The energy of the products apart less that of the path's end. It includes the surface's relaxation afterwards, and no barrier to it was searched for.", "eV": {"r²SCAN+rVV10": 0.05, "HSE06-D3(BJ)": 0.08, "rev-vdW-DF2": 0.05, "RPBE": -0.03}, "agreement": "The slab's 3 methods with dispersion agree on the sign, and span 0.03 eV.", "zero_point_term_to_add_eV": {"r²SCAN+rVV10": -0.04}}], "notes": ["Where two minima follow each other on the path, the saddle between them wasn't located. They can differ in conformation or in bonding.", "No rate is given, since the barrier or the vibrations that were calculated don't support one."], "states": {"about": "All of these are r²SCAN+rVV10's, unless a key names another method. An atom's number is its place in the cell, and a bonded neighbour is any atom within about 1.3 times the sum of the covalent radii, which at a saddle can be a mere contact. Energies count from the surface before the step, with any arriving gas far away. An imaginary wavenumber is from DFT's curvature along a direction that the optimiser's model gave, so its size is a lower limit. Stiff vibrations are the harmonic ones above 1300 cm⁻¹, of the atoms around the reacting bonds alone. Bader's charges are left out where their basins were doubtful, and on a slab with covalent bonds between like atoms, where their signs can mislead. Löwdin's are on another scale, and are too positive by the electrons that their orbitals miss, as their mean shows. A slab's gap and edges are those of the whole thin slab at its k-points, surface states and underside included, so they aren't the material's own. Those points omit Γ, so they can overstate even the slab's gap, and serve only to compare states. Where a molecule has no bound empty level, its LUMO is a state of its box. The dipole is the whole cell's, and is positive where its positive end is on top.", "in_order": [{"state": "the surface before the step", "is": "a minimum", "energy_eV": 0.0, "lengths_Å": {"H147–H146": 2.46, "Si145–H147": 1.48, "Si145–H146": 1.48}, "stiff_vibrations_per_cm": [2186, 2215], "bonded_neighbours_Å": {"Si145": "H147 1.48, H146 1.48, Ge11 2.36, Ge12 2.37", "H146": "Si145 1.48", "H147": "Si145 1.48"}, "loewdin_charges_e": {"Si145": 0.39, "H146": -0.04, "H147": -0.04, "mean of all atoms": 0.03}, "gap_eV": {"r²SCAN+rVV10": 0.66, "HSE06-D3(BJ)": 1.01}, "band_edges_from_the_vacuum_eV": {"r²SCAN+rVV10": {"highest_filled": -4.99, "lowest_empty": -4.33}, "HSE06-D3(BJ)": {"highest_filled": -5.09, "lowest_empty": -4.09}}, "dipole_e_Å": -0.01}, {"state": "the path's start", "is": "a minimum", "energy_eV": 0.77, "lengths_Å": {"H147–H146": 2.29, "Si145–H147": 1.74, "Si145–H146": 1.53}, "other_bonds_since_the_reactants": "Ge12–H147 formed"}, {"state": "the saddle", "is": "a saddle", "energy_eV": 1.73, "lengths_Å": {"H147–H146": 0.93, "Si145–H147": 1.73, "Si145–H146": 1.67}, "angles_deg": {"Si145–H147–H146": 71, "Si145–H146–H147": 78}, "imaginary_wavenumber_per_cm": 222, "stiff_vibrations_per_cm": [1518, 2117], "bonded_neighbours_Å": {"Si145": "H146 1.67, H147 1.73, Ge11 2.46, Ge12 2.49", "H146": "H147 0.93, Si145 1.67", "H147": "H146 0.93, Si145 1.73"}, "loewdin_charges_e": {"Si145": 0.12, "H146": 0.09, "H147": 0.14, "mean of all atoms": 0.03}, "gap_eV": {"r²SCAN+rVV10": 0.57, "HSE06-D3(BJ)": 0.91}, "dipole_e_Å": -0.01}, {"state": "intermediate 1", "is": "a minimum", "energy_eV": 1.72, "lengths_Å": {"H147–H146": 0.83, "Si145–H147": 1.85, "Si145–H146": 1.78}}, {"state": "the path's end", "is": "a minimum", "energy_eV": 1.36, "lengths_Å": {"H147–H146": 0.74, "Si145–H147": 4.53, "Si145–H146": 4.35}, "stiff_vibrations_per_cm": [4377], "bonded_neighbours_Å": {"Si145": "Ge12 2.31, Ge11 2.36", "H146": "H147 0.74", "H147": "H146 0.74"}, "loewdin_charges_e": {"Si145": 0.14, "H146": 0.04, "H147": 0.03, "mean of all atoms": 0.03}, "gap_eV": {"r²SCAN+rVV10": 0.59, "HSE06-D3(BJ)": 0.92}, "dipole_e_Å": -0.09}, {"state": "the surface after the step", "is": "a minimum", "bonded_neighbours_Å": {"Si145": "Ge12 2.31, Ge11 2.36"}, "loewdin_charges_e": {"Si145": 0.14, "mean of all atoms": 0.03}, "gap_eV": {"r²SCAN+rVV10": 0.59, "HSE06-D3(BJ)": 0.91}, "band_edges_from_the_vacuum_eV": {"r²SCAN+rVV10": {"highest_filled": -4.97, "lowest_empty": -4.38}, "HSE06-D3(BJ)": {"highest_filled": -5.04, "lowest_empty": -4.13}}, "dipole_e_Å": -0.1}, {"state": "the leaving gas", "is": "a molecule of H₂", "lengths_Å": {"H147–H146": 0.74}, "stiff_vibrations_per_cm": [4432], "bonded_neighbours_Å": {"H146": "H147 0.74", "H147": "H146 0.74"}, "loewdin_charges_e": {"H146": 0.04, "H147": 0.04, "mean of all atoms": 0.04}, "homo_lumo_gap_eV": {"r²SCAN+rVV10": 10.91, "HSE06-D3(BJ)": 11.49}}]}, "structures": {"about": "Positions in Å of the reacting groups and the atoms that hold them, with the vacuum along +z. The slab is periodic in its plane, so two bonded atoms may be printed a cell apart. The minima and saddles are r²SCAN+rVV10's.", "the path's start": "Ge11 8.72 8.01 15.39; Ge12 11.21 8.00 15.07; Si145 9.87 8.11 17.52; H146 9.97 6.59 17.50; H147 11.43 8.18 16.75", "the saddle": "Ge11 8.74 7.98 15.34; Ge12 11.28 8.02 15.18; Si145 10.11 8.38 17.35; H146 10.24 6.76 17.72; H147 10.82 6.84 17.00", "the path's end": "Ge11 8.52 8.02 15.48; Ge12 11.48 7.97 15.34; Si145 10.13 9.16 16.78; H146 8.15 5.47 17.93; H147 8.74 5.01 17.91"}, "notes_on_the_results": {"doubts": ["Si145–H146 and Si145–H147 parted between intermediate 1 and the path's end, where no saddle was located, so the saddles given are those of other parts of the step.", "The path's start lies 0.77 eV above the surface before the step. No path up to it was converged, so a higher saddle may lie there."]}, "run_times": ["relaxations with the learned potential PET-MAD and D3(BJ) (147 atoms): 42 s on 8 vCPUs (Intel Xeon).", "r²SCAN+rVV10 relaxation in our DFT code, with the learned potential PET-MAD choosing the steps, 4 runs (145 to 147 atoms): 98 to 214 s each on 16 vCPUs (AMD EPYC, Intel Xeon).", "r²SCAN+rVV10 single point in our DFT code, with a search for lower electronic states, 9 runs (145 to 147 atoms): 243 to 2,623 s each on 16 vCPUs (AMD EPYC, Intel Xeon).", "search for the step's paths with the learned potential PET-MAD and D3(BJ) (147 atoms): 2,372 s on 16 vCPUs (AMD EPYC).", "r²SCAN+rVV10 search for saddles and their ends in our DFT code, with the learned potential PET-MAD choosing the steps (147 atoms): 3,764 s on 16 vCPUs (AMD EPYC).", "r²SCAN+rVV10 relaxation of a molecule in our DFT code, with the learned potential PET-MAD choosing the steps (2 atoms): 12 s on 8 vCPUs (AMD EPYC).", "r²SCAN+rVV10 single point of a molecule in our DFT code, with a search for lower electronic states (2 atoms): 14 s on 8 vCPUs (AMD EPYC).", "rev-vdW-DF2 single point of a molecule in our DFT code, with a search for lower electronic states (2 atoms): 9 s on 8 vCPUs (AMD EPYC).", "RPBE single point of a molecule in our DFT code, with a search for lower electronic states (2 atoms): 4 s on 8 vCPUs (AMD EPYC).", "HSE06-D3(BJ) single point of a molecule in our DFT code, with a search for lower electronic states (2 atoms): 8 s on 8 vCPUs (AMD EPYC).", "rev-vdW-DF2 single point in our DFT code, with a search for lower electronic states (147 atoms): 257 s on 16 vCPUs (AMD EPYC).", "RPBE single point in our DFT code, with a search for lower electronic states (147 atoms): 242 s on 16 vCPUs (AMD EPYC).", "HSE06-D3(BJ) single point in our DFT code, with a search for lower electronic states (147 atoms): 37 s on one H200.", "rev-vdW-DF2 single points on 3 structures in our DFT code, with a search for lower electronic states (147 atoms): 681 s on 16 vCPUs (AMD EPYC).", "RPBE single points on 3 structures in our DFT code, with a search for lower electronic states (147 atoms): 445 s on 16 vCPUs (AMD EPYC).", "HSE06-D3(BJ) single points on 3 structures in our DFT code, with a search for lower electronic states (147 atoms): 107 s on one H100.", "r²SCAN+rVV10 force constants by finite differences in our DFT code, 4 runs (145 to 147 atoms): 615 to 1,176 s each on 16 vCPUs (AMD EPYC, Intel Xeon).", "r²SCAN+rVV10 force constants by finite differences in our DFT code (2 atoms): 19 s on 8 vCPUs (AMD EPYC)."]}